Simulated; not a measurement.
{"formula": "Be2B", "space_group": "Fm-3m", "property": "the elastic constants, and the bulk, shear and Young's moduli", "method": {"name": "small strains, starting from the crystal as relaxed in RPBE", "program": "our DFT code", "run_in": "RPBE", "as_run": ["Our DFT code strained the relaxed crystal, in RPBE."], "in_general": "The cell is strained slightly along each independent direction, its atoms are relaxed, and the elastic constants are read from the stresses, in the ground state's own method and magnetic order. The moduli are Hill's means for a dense polycrystal at 0 K. They say how a perfect crystal gives at first, and nothing of when it yields or breaks. Our DFT code, VASP or ABINIT gives the forces and stresses, and our own scripts fit the constants to them. Outside our DFT code they also relax the atoms, and they correct VASP's stress for its cutoff."}, "notes": ["Our DFT code strained the relaxed crystal, in RPBE."], "values": {"bulk_modulus_in_GPa": 142, "shear_modulus_in_GPa": 110, "Young's_modulus_in_GPa": 263}, "structure": {"cell": {"a": 4.603}, "sites": [["Be", "8c", 0.25, 0.25, 0.25], ["B", "4a", 0, 0, 0]], "relaxed_in": "RPBE", "starting_structure": "a measured one from the Crystallography Open Database"}, "notes_on_the_results": {"notes": ["Elastic constants in GPa (atoms relaxed under strains of about 2%): C₁₁ = 255, C₁₂ = 84.8, C₄₄ = 131.", "A polycrystal, by Hill's mean: bulk modulus 142 GPa, shear modulus 110 GPa, Young's modulus 263 GPa, Poisson's ratio 0.19."]}, "run_times": {"this_calculation": ["Our DFT code, RPBE relaxation in a fixed cell for the elastic constants, 2 runs (3 atoms, 23×23×23 k-mesh, 3 steps): 5 to 8 s each on 16 vCPUs (Intel Xeon)."]}}